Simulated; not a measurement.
{"formula": "Sr3WO6", "space_group": "Cc", "property": "pair of antisites", "of": {"defect": "Sr and W on each other's sites", "charge": 0}, "method": {"name": "r²SCAN supercell, relaxed in a fixed cell", "program": "dft", "known_error": "It wasn't checked against measurement; in seven tests a larger cell changed it by up to 0.34 eV, and may change it by more where the two atoms aren't neighbours or leave their sites."}, "notes": ["Only the neutral defect was calculated, though in a crystal with a gap a charged one may cost less.", "An element's sites are numbered in the order in which the structure lists them.", "The values leave out spin–orbit coupling.", "The remaining notes are on the crystal's structure and ground state.", "In a wide-gap oxide of Ti, V, Nb, Ta, Mo or W, the gap in r²SCAN is typically 0 to 15% below the measured edge of absorption, by our tests."], "structure": {"cell": {"a": 10.074, "b": 17.693, "c": 10.182, "beta": 108.66}, "sites": [["Sr", "4a", 0, 0.0674, 0], ["Sr", "4a", 0.0606, 0.259, 0.8729], ["Sr", "4a", 0.0664, 0.1046, 0.3821], ["Sr", "4a", 0.1001, 0.4251, 0.4006], ["Sr", "4a", 0.3269, 0.4051, 0.124], ["Sr", "4a", 0.335, 0.2645, 0.6063], ["Sr", "4a", 0.3382, 0.0918, 0.1838], ["Sr", "4a", 0.4192, 0.223, 0.9697], ["Sr", "4a", 0.4344, 0.0756, 0.5438], ["W", "4a", 0.2027, 0.0846, 0.7504], ["W", "4a", 0.2052, 0.4179, 0.7557], ["W", "4a", 0.2107, 0.2542, 0.2606], ["O", "4a", 0.0429, 0.382, 0.6104], ["O", "4a", 0.049, 0.0235, 0.7591], ["O", "4a", 0.0768, 0.156, 0.6282], ["O", "4a", 0.0905, 0.4148, 0.8762], ["O", "4a", 0.0923, 0.1701, 0.1723], ["O", "4a", 0.1028, 0.3165, 0.1215], ["O", "4a", 0.1184, 0.2708, 0.393], ["O", "4a", 0.1503, 0.4805, 0.1982], ["O", "4a", 0.2006, 0.137, 0.9156], ["O", "4a", 0.2052, 0.0276, 0.5826], ["O", "4a", 0.2728, 0.316, 0.8165], ["O", "4a", 0.3098, 0.4119, 0.6287], ["O", "4a", 0.3197, 0.1755, 0.3923], ["O", "4a", 0.3421, 0.333, 0.3598], ["O", "4a", 0.3403, 0.0122, 0.8515], ["O", "4a", 0.3435, 0.2375, 0.1661], ["O", "4a", 0.3542, 0.4579, 0.9083], ["O", "4a", 0.3646, 0.1434, 0.7425]], "relaxed_in": "r²SCAN", "starting_structure": "a calculated one from the Materials Project"}, "values": {"energy_to_exchange_two_nearby_atoms_eV": null}, "ground_state": {"method": "r²SCAN", "program": "dft", "energy_above_hull_meV_per_atom": 0, "magnetic_order": "none"}, "notes_on_the_results": {"notes": ["Its energy isn't settled. Of the 6 atoms over 5.0 Å away, it moves 2 by more than the 0.5 Å that is allowed. The largest such move is O's 0.81 Å, so the supercell may be too small for it, or the crystal unstable. In a supercell of 60 atoms that repeats every 10.1 Å, the calculation gave 5.01 eV for the exchange of Sr8–W1 (3.55 Å). A lone swap's energy in this crystal may be very different, so nothing here counts as a value. A learned potential (PET-OMat) gave DFT its first guess."]}, "run_times": {"this_property": ["The learned potential PET-OMat, relaxations of a supercell with an antisite pair (60 atoms, 39 defect positions): 2.5 min on 16 vCPUs (Intel Xeon).", "r²SCAN relaxation in a fixed cell, 11 runs (60 atoms, 8 k-points): from 31 s (6 steps) to 76 s (13 steps) on 16 vCPUs (AMD EPYC), summing to 8.7 min.", "r²SCAN single point, 23 runs (60 atoms): from 25 s (8 k-points, spin-polarised) to 55 s (3×3×3 k-mesh) on 16 vCPUs (AMD EPYC), summing to 14 min.", "Together these used 6.7 vCPU-hours.", "Its runs, timed or not, include those on the perfect crystal."]}}